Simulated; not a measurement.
{"formula": "GeS", "space_group": "P4/m", "property": "effective masses", "method": {"name": "r²SCAN+rVV10 without spin–orbit coupling or phonons, as the bare bands' conductivity masses, averaged over each edge's carriers at 300 K", "program": "The DFT code and BoltzTraP2 26.3.1", "known_error": "In our tests against HSE06 with spin–orbit coupling, r²SCAN's mean masses were 8% off for the electrons of 12 semiconductors and 13% off for the holes of nine, which were mostly too light."}, "notes": ["A carrier's mass is the harmonic mean over directions.", "The distance to the next band is the least at one k-point, among the states within 0.1 eV of the edge.", "Coordinates of k are in the reciprocal axes of the conventional cell.", "The remaining notes are on the crystal's structure and ground state.", "The gap in r²SCAN+rVV10 is typically 20 to 30% too narrow, by our tests."], "structure": {"cell": {"a": 10.759, "c": 3.466}, "sites": [["Ge", "4j", 0.0785, 0.1887, 0], ["Ge", "4k", 0.2095, 0.5946, 0.5], ["S", "4j", 0.2827, 0.2963, 0], ["S", "4k", 0.0051, 0.3184, 0.5]], "relaxed_in": "r²SCAN+rVV10", "starting_structure": "a calculated one from the Alexandria database"}, "values": {"electron_mass_mₑ": 0.7, "electron_masses_by_direction_mₑ": {"in the ab plane": 0.72, "along c": 0.65}, "electron_density_of_states_mass_mₑ": 1.1, "effective_density_of_conduction_states_at_300_K_per_cm3": 2.9e+19, "conduction_bottom_at": "near k = (0, 0, 0.36)", "distance_to_the_next_conduction_band_eV": 0.68, "hole_mass_mₑ": 2.3, "hole_masses_by_direction_mₑ": {"in the ab plane": 2.1, "along c": 2.7}, "hole_density_of_states_mass_mₑ": 5.1, "effective_density_of_valence_states_at_300_K_per_cm3": 2.9e+20, "valence_top_at": "near k = (0.5, 0, 0.05)", "distance_to_the_next_valence_band_eV": 0.0}, "measured": ["Measured on GeS (orthorhombic layered, Pnma): hole mass 1.59 m_e (along b, 77 K, ARPES).", "Measured on GeS (orthorhombic layered, Pnma): hole mass 2.44 m_e (along c, 77 K, ARPES)."], "ground_state": {"method": "r²SCAN+rVV10", "program": "dft", "energy_above_hull_meV_per_atom": 105, "magnetic_order": "none"}, "notes_on_the_results": {"notes": ["The remaining notes are on the crystal's structure and ground state.", "Another structure of this formula, a measured one (COD 2107064) in space group Pnma, whose strongest bonds, judged by their lengths, form layers, lies 85 meV per atom below the crystal."]}, "run_times": {"this_property": ["r²SCAN+rVV10 single point with band energies, 6 runs (16 atoms, 32 k-points): from 6 s (bands at 24 k-points) to 26 s (bands at 320 k-points) on 16 vCPUs (AMD EPYC), summing to 1.8 min.", "r²SCAN+rVV10 single point with band energies (16 atoms, 32 k-points, bands at 2 k-points): 10 s on 4 vCPUs (AMD EPYC).", "BoltzTraP2, band interpolation and Boltzmann transport (16 atoms, 4 bands, 469 irreducible k-points): 7 s on 4 vCPUs (AMD EPYC).", "Together these used 30 vCPU-minutes."]}}